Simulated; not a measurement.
{"formula": "AgW2O2F9", "space_group": "P2/c", "property": "relaxed structure and formation energy", "method": {"name": "r²SCAN+rVV10", "program": "dft", "known_error": "On layered crystals in our tests, it missed measured formation enthalpies by 0.08 eV per atom and volumes by 1.9% on average; but in 131 F-rich crystals, r²SCAN+rVV10, mostly without a U, made every volume smaller than the measured one, by 6% on average. Its competing phases and elements may have used any of our builds. Put on one zero, their energies agreed within 0.13 meV per atom in nine of ten, but about one magnetic run in fifty ended in another state."}, "notes": ["A learned potential took the relaxation's first steps, and DFT finished it. No distortion of lower symmetry was looked for, except any that an order of spins or orbitals brings, so the crystal may be unstable against one.", "The values with spin–orbit coupling rest on a further run, with no atom moved. All the others leave it out.", "The hull is built from a list of measured and predicted phases of these elements, in the same method. Most of those were relaxed by a learned potential and then loosely by DFT, which in a few left the potential's cell as it was.", "In our tests the cohesive energies of 22 transition metals missed by 0.4 eV per atom on average, and a compound carries its elements' errors in proportion.", "A label such as F1 counts that element's sites, in the structure's order.", "The formation energy is relative to fcc Ag, bcc W, O₂ molecules and F₂ molecules.", "Our list of phases has no other structure of this formula, so none was compared.", "r²SCAN+rVV10 puts Cu's and Ag's filled d levels too high, so such a compound's gap is typically 1 to 2 eV too narrow, and can close.", "With spin–orbit coupling a gap in r²SCAN+rVV10 is usually too narrow, so it needn't be nearer the real one than the gap without."], "structure": {"cell": {"a": 5.22, "b": 4.872, "c": 14.973, "beta": 104.08}, "sites": [["Ag", "2e", 0, 0.1601, 0.25], ["W", "4g", 0.3609, 0.2738, 0.6124], ["O", "4g", 0.2519, 0.3981, 0.5053], ["F", "2f", 0.5, 0.8959, 0.25], ["F", "4g", 0.1012, 0.4122, 0.6682], ["F", "4g", 0.1712, 0.0558, 0.1006], ["F", "4g", 0.3427, 0.0812, 0.9012], ["F", "4g", 0.4228, 0.4362, 0.3334]], "relaxed_in": "r²SCAN+rVV10", "before_relaxation": {"source": "a guess, made by putting other elements into another crystal's structure, and relaxing or resizing it with learned potentials", "space_group": "P2/c", "cell": {"a": 5.271, "b": 5.018, "c": 15.446, "beta": 103.84}, "sites": [["Ag", "2e", 0, 0.1632, 0.25], ["W", "4g", 0.3614, 0.2766, 0.6162], ["O", "4g", 0.2526, 0.3865, 0.5111], ["F", "2f", 0.5, 0.8824, 0.25], ["F", "4g", 0.1076, 0.4233, 0.6698], ["F", "4g", 0.1697, 0.0408, 0.1091], ["F", "4g", 0.3469, 0.0852, 0.8965], ["F", "4g", 0.423, 0.4394, 0.3344]]}}, "values": {"formation_energy_eV_per_atom": -2.591, "energy_above_hull_meV_per_atom": 0, "cohesive_energy_eV_per_atom": 4.99, "band_gap_eV": 3.25, "gap_is_direct": true, "least_direct_gap_eV": 3.25, "density_g_per_cm3": 6.1, "volume_Å3_per_atom": 13.19, "magnetic_order": "none", "formation_energy_with_spin_orbit_eV_per_atom": -2.581, "band_gap_with_spin_orbit_eV": 3.04, "least_direct_gap_with_spin_orbit_eV": 3.07, "dimensions_of_bonding": 2, "is_polar": false, "nearest_neighbours_Å": {"W–O": 1.68, "W–F": 1.86, "Ag–F": 2.54}, "neighbours": {"Ag": "10 F at 2.54 to 2.91 Å [2 more F at 3.14 Å]", "W": "1 O at 1.68 Å and 5 F (4 at 1.86 to 1.88 and 1 at 2.17 Å) [WOF₅ octahedron, uneven bonds, angles 79 to 100°]", "O": "1 W at 1.68 Å", "F1": "2 W at 2.17 Å (135° apart) and 2 Ag at 2.91 Å", "F2, F3, F4 and F5": "1 W at 1.86 to 1.88 Å and 1 Ag at 2.54 to 2.78 Å (W–F–Ag 111 to 161°)"}, "shortest_distances_of_other_pairs_Å": {"Ag–W": 3.76}, "lowest_mixture_of_other_formulas": [{"formula": "WOF4", "space_group": "I4", "share_of_atoms": 0.857, "formation_energy_eV_per_atom": -2.814, "structure_is_from": "the Materials Project"}, {"formula": "AgF", "space_group": "P6_3/mmc", "share_of_atoms": 0.143, "formation_energy_eV_per_atom": -1.169, "structure_is_from": "our own calculations"}], "energy_above_that_mixture_meV_per_atom": -11}, "notes_on_the_results": {"notes": ["Through its 10 F, Ag shares edges with 4 W, and corners with 2 Ag and 4 W. Through its 1 O and 5 F, W shares edges with 2 Ag, and corners with 2 Ag and 1 W (W–F–W 135°).", "The strongest bonds, judged by their lengths, form layers, and the shortest contact between those is O–O at 2.78 Å.", "The AgF in the mixture lies 30 meV per atom below a measured form, which is in space group Fm-3m (COD 9008598).", "No moments survive from a start with parallel spins.", "The band gap is direct, at the zone-boundary point k = (0.5, 0.5, 0). Here k is in the reciprocal axes of the conventional cell."]}, "run_times": {"relaxation_and_ground_state": ["The learned potential PET-MAD, first guess at the structure, which DFT may not use (28 atoms): 12 s on 4 vCPUs (AMD EPYC).", "r²SCAN+rVV10 single point (28 atoms, 30 k-points, spin-polarised): 10 s on 16 vCPUs (AMD EPYC).", "r²SCAN+rVV10 single point (28 atoms, 18 k-points): 12 s on 4 vCPUs (AMD EPYC).", "r²SCAN+rVV10 relaxation, 2 runs (28 atoms): 15 s (30 k-points, 9 steps) and 17 s (112 k-points, 2 steps) on 16 vCPUs (AMD EPYC).", "r²SCAN+rVV10 single point with band energies, 2 runs (28 atoms, 32 k-points): 13 s (bands at 43 k-points) and 18 s (bands at 83 k-points) on 16 vCPUs (AMD EPYC).", "r²SCAN+rVV10+SOC single point with band energies, 2 runs (28 atoms, 18 k-points): 13 s (bands at 11 k-points) and 23 s (with a search for the band edges over many further k-points) on 16 vCPUs (AMD EPYC).", "Together these used 31 vCPU-minutes."]}}